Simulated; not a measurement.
{"formula": "TiI2Cl", "space_group": "Cmcm", "property": "refractive index and optical absorption", "method": {"name": "r²SCAN+U+rVV10 by independent particles, moved to HSE06's gap, without excitons, local fields, phonons or spin–orbit coupling", "program": "dft", "known_error": "We have no test on magnets, and in our tests on 54 other crystals with direct gaps over 1.2 eV, it missed the refractive index measured below the gap by 3% on average."}, "notes": ["In a magnet one shift for all transitions is crude, and those within an ion's own shell, which colour many such crystals, are missing. Local fields would lower the index and the absorption most for light polarised perpendicular to its chains. If p, d or f levels of I form a band edge, spin–orbit coupling mixes them, which can brighten a weak or forbidden transition, though not one that parity forbids.", "HSE06 can hold up moments and open a false gap in a compound that is really a metal, as many with one d electron or a mixed valence are.", "The onsets share the error of HSE06's gap. In our tests on 44 magnetic insulators of 3d metals, HSE06 missed the measured gap, mostly an edge of absorption, by 0.7 eV on average, and was usually too wide.", "The remaining notes are on the crystal's structure and ground state.", "In our tests on five chlorides and bromides, the gap in r²SCAN with a U was up to 1.5 eV too narrow.", "r²SCAN+U+rVV10 can choose the wrong magnetic order, or give one to a crystal that really has none.", "A U can give moments to a compound with one d electron that really has none, as it does the metal SrVO₃, and VO₂, whose ions really pair."], "values": {"refractive_index_at_long_wavelengths": 2.22, "electronic_permittivity": 4.93, "refractive_index_at_589_nm": 2.43, "refractive_index_at_589_nm_by_polarisation": {"along a": 2.46, "along b": 2.23, "along c": 2.57}, "birefringence_at_long_wavelengths": 0.229, "birefringence_at_589_nm": 0.343, "abbe_number": null, "onset_of_direct_absorption_at_1_per_μm_eV": 2.38, "onset_above_band_gap_eV": 0.17, "onset_of_direct_absorption_at_10_per_μm_eV": 2.93, "direct_absorption_at_589_nm_per_μm": 0, "efficiency_of_an_ideal_solar_cell_0.5_μm_thick_by_direct_absorption_percent": 13.3}, "structure": {"cell": {"a": 12.828, "b": 6.533, "c": 6.354}, "sites": [["Ti", "4a", 0, 0, 0], ["I", "8g", 0.152, 0.1939, 0.25], ["Cl", "4c", 0, 0.7193, 0.25]], "relaxed_in": "r²SCAN+U+rVV10 (U = 1.4 eV on Ti)", "starting_structure": "a calculated one from the Open Quantum Materials Database"}, "ground_state": {"method": "r²SCAN+U+rVV10", "program": "dft", "energy_above_hull_meV_per_atom": 21, "magnetic_order": "antiferromagnetic"}, "notes_on_the_results": {"notes": ["Every transition is moved up by 0.79 eV, which makes the least direct gap 2.36 eV, as in HSE06. The band gap in HSE06 is 2.21 eV, and without phonons nothing is absorbed between the two.", "The transition across r²SCAN+U+rVV10's least direct gap is weak: its Kane energy 2|p|²/m is 0.02 eV, as a mean over polarisations (0.00 along a, 0.02 along b and 0.05 along c). Several states lie at each end, and the Kane energy is summed over those at one end. The first transition at that point whose mean Kane energy is 1 eV or more lies 1.24 eV higher.", "The polarisations' onsets lie close together: their spread, from where one reaches 1 per μm to where all do, is 0.02 eV.", "Up to 9 eV, the mean ε₂, smoothed by 0.1 eV, has 6 peaks, of which the lowest in energy and the most prominent are 3.1 at 3.1 eV, 5.2 at 3.8 eV, 5.2 at 4.3 eV and 5.2 at 5.0 eV.", "The mean index rises by 0.1850 from 656 to 486 nm, for an Abbe number of 7.7, which doesn't count, since the crystal absorbs at or near those wavelengths.", "Sunlight (AM1.5G) offers 10.5 mA/cm² above the band gap of 2.21 eV, of which a film 500 nm thick on a mirror, with no reflection at its front, absorbs 7.6 by direct transitions. With only the radiative loss of a perfect absorber with that gap, a film's efficiency would be 13.3%."]}, "run_times": {"this_property": ["HSE06 single point with band energies (16 atoms, 18 k-points, bands at 9 k-points, spin-polarised): 55 s on 16 vCPUs (Intel Xeon).", "r²SCAN+U+rVV10 single point with independent-particle optics (16 atoms, 64 k-points, 218 bands, k·p interpolation between the k-points, spin-polarised): 1.7 min on 16 vCPUs (Intel Xeon).", "r²SCAN+U+rVV10 single point with independent-particle optics (16 atoms, 64 k-points, 1 k-point for the optics, 52 empty bands, spin-polarised): 91 s on 16 vCPUs (Intel Xeon).", "Together these used 66 vCPU-minutes."]}}